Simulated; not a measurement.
{"formula": "MgNiRh4In2", "space_group": "P4/mmm", "property": "magnetic ground state among collinear orders", "method": {"name": "r²SCAN", "program": "dft", "known_error": "On metals of V to Ni other than oxides and halides in our tests, it told rightly whether a magnet has a net moment or is an antiferromagnet in 82 of 96, made strong magnets' net moments 14% too large on average, and gave moments to 13 of 22 that have no magnetic order. Its competing phases and elements may have used any of our builds. Put on one zero, their energies agreed within 0.13 meV per atom in nine of ten, but about one magnetic run in fifty ended in another state."}, "notes": ["The moments are spins alone, and a site's is that within a sphere whose radius is about 0.4 of its atom's shortest bond.", "Moments that are too large can reverse the polarisation's sign, as they do in iron.", "In our tests r²SCAN made most magnetic metals' net moments too large, a few by over half. A weak moment can be several times too large, and even a large one may not be real."], "caution": "Some of these results are doubtful; see the notes after them.", "values": {"magnetic_order": "ferromagnetic", "kind_of_order_is_decided_in_this_method": true, "net_moment_μB_per_formula_unit": 2.3, "magnetisation_T": 0.22, "site_moments_μB": {"Ni": 1.18, "Rh": 0.35}, "spin_polarisation_at_fermi_level_percent": -45, "list_of_orders": [{"order": "parallel spins", "energy_meV_per_magnetic_atom": 0}, {"order": "spins opposed in none of the Ni–Ni pairs at 4.40 Å and 1/6 at 6.22 Å", "energy_meV_per_magnetic_atom": 13.7}, {"order": "spins opposed in none of the Ni–Ni pairs at 4.40 Å and 1/3 at 6.22 Å", "energy_meV_per_magnetic_atom": 39}, {"order": "spins opposed in all of the Ni–Ni pairs at 4.40 Å and none at 6.22 Å", "energy_meV_per_magnetic_atom": 95}]}, "structure": {"cell": {"a": 4.398, "c": 6.224}, "sites": [["Mg", "1a", 0, 0, 0], ["Ni", "1d", 0.5, 0.5, 0.5], ["Rh", "4i", 0, 0.5, 0.2589], ["In", "1b", 0, 0, 0.5], ["In", "1c", 0.5, 0.5, 0]], "relaxed_in": "r²SCAN", "starting_structure": "a calculated one from the Open Quantum Materials Database"}, "ground_state": {"method": "r²SCAN", "program": "dft", "energy_above_hull_meV_per_atom": 52}, "notes_on_the_results": {"notes": ["By their coarse meshes of k-points, the list's energies can be several meV off.", "The polarisation is averaged over about 0.1 eV, and is negative since it favours the minority spin.", "This is the lowest state found from nine collinear starts. The list's distances and energies, per Ni, are from rougher runs with fewer k-points, on the structure relaxed from parallel spins. With the full k-points, and relaxed only where that promised a gain, the best other state of short period (spins opposed in none of the pairs at 4.40 Å and 1/3 at 6.22 Å) lies 56 meV per Ni higher. An order that turns over less often, as with two layers up and two down, or unevenly, as with one spin in four, lies closer to parallel spins, at +32 meV per Ni with the full k-points, but isn't counted as the best other state. The list leaves out further states, from +96 up."]}}